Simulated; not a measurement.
{"formula": "NaBiWMoO8", "space_group": "I-4", "property": "effective masses", "method": {"name": "r²SCAN without spin–orbit coupling or phonons, as the bare bands' conductivity masses, averaged over each edge's carriers at 300 K", "program": "The DFT code and BoltzTraP2 26.3.1", "known_error": "Without spin–orbit coupling, masses in compounds of Tl, Pb, Bi, Po or At can be far off, and in our tests on two lead chalcogenides were about four times the measured ones or more."}, "notes": ["A carrier's mass is the harmonic mean over directions.", "The distance to the next band is the least at one k-point, among the states within 0.1 eV of the edge.", "Spin–orbit coupling on its heavy atoms can change the masses markedly.", "Values are capped at 50 mₑ. A heavier mass is only rough, and the interpolation's noise can make it far too light.", "Coordinates of k are in the reciprocal axes of the conventional cell.", "The remaining notes are on the crystal's structure and ground state.", "With spin–orbit coupling a gap in r²SCAN is usually too narrow, so it needn't be nearer the real one than the gap without."], "caution": "Some of these results are doubtful; see the notes after them.", "structure": {"cell": {"a": 5.267, "c": 11.419}, "sites": [["Na", "2a", 0, 0, 0], ["Bi", "2c", 0, 0.5, 0.25], ["W", "2d", 0, 0.5, 0.75], ["Mo", "2b", 0, 0, 0.5], ["O", "8g", 0.1485, 0.237, 0.4128], ["O", "8g", 0.1554, 0.7417, 0.8336]], "relaxed_in": "r²SCAN", "starting_structure": "a calculated one from the Open Quantum Materials Database"}, "values": {"electron_mass_mₑ": 2.4, "electron_masses_by_direction_mₑ": {"in the ab plane": 2.6, "along c": 2.2}, "electron_density_of_states_mass_mₑ": 4.8, "effective_density_of_conduction_states_at_300_K_per_cm3": 2.6e+20, "conduction_bottom_at": "Γ", "distance_to_the_next_conduction_band_eV": 0.31, "hole_mass_mₑ": 1.7, "hole_masses_by_direction_mₑ": {"in the ab plane": 1.1, "along c": "over 50"}, "hole_density_of_states_mass_mₑ": 3.6, "effective_density_of_valence_states_at_300_K_per_cm3": 1.7e+20, "valence_top_at": "zone-boundary point k = (0.5, 0.5, 0.5)", "distance_to_the_next_valence_band_eV": 0.78}, "ground_state": {"method": "r²SCAN", "program": "dft", "energy_above_hull_meV_per_atom": 1, "magnetic_order": "none"}, "notes_on_the_results": {"notes": ["Holes, whose edge lies at the zone-boundary point k = (0.5, 0.5, 0.5): 1.15 mₑ in the ab plane and 72 along c, with a harmonic mean of 1.71. Their density-of-states mass, with all bands and valleys, is 3.61 mₑ. At the edge's own wavevector, the next band lies 1.01 eV lower. Among the states within 0.1 eV of the edge, that vertical distance falls to about 0.78 eV.", "With spin–orbit coupling the conduction bottom is at a point near k = (0.36, 0.08, 0.01), so the electrons' masses may differ from these.", "The remaining notes are on the crystal's structure and ground state.", "Without spin–orbit coupling, a wide gap in r²SCAN of an oxide of Bi is typically within about 10% of the measured edge of absorption."]}, "run_times": {"this_property": ["r²SCAN single point with band energies (12 atoms, 75 k-points, bands at 67 k-points): 35 s on 4 vCPUs (Intel Xeon).", "r²SCAN single point with band energies, 4 runs (12 atoms, 75 k-points): from 23 s (bands at 262 k-points) to 44 s (bands at 302 k-points) on 16 vCPUs (Intel Xeon), summing to 2.0 min.", "BoltzTraP2, band interpolation and Boltzmann transport (12 atoms, 3 bands, 591 irreducible k-points): 10 s on 4 vCPUs (AMD EPYC).", "Together these used 36 vCPU-minutes."]}}